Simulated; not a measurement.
{"what": "Modifying a surface, as before an etch: added Cl, on Ge(111), with one Cl on each top Ge atom", "coverage": "8 Cl atoms in the cell, which is 6.4 per nm², or 8/9 for each (1×1) cell of the unreconstructed face", "series": "The coverage changes, through 2, 4, 6, 8 and 12 in the cell.", "method": "Plane-wave PAW DFT in our DFT code, with a smooth cutoff centred on 570 eV, a Γ-centred 3×3 mesh, a dipole correction, and Gaussian smearing of 0.02 eV, extrapolated to zero. Slabs and gases were relaxed in r²SCAN+rVV10. RPBE, rev-vdW-DF2 and HSE06 are single points on the r²SCAN+rVV10 structures and lattice, and of those only rev-vdW-DF2 has dispersion. The cell keeps the untreated lattice, so a modified layer can be strained. Energies have no zero-point, thermal or spin–orbit terms, and none is a barrier. Each slab's energy had a search for lower electronic states, spin-polarised ones included (a lighter one in HSE06). Each gas is the lowest of a few shapes, in each functional's own lowest spin, which needn't be the measured ground state.", "starting_surface": "Cl₉Ge₅₄H₉, over 124.7 Å². The slab was cut from the bulk crystal, with 3 bilayers and an H-capped back. The lowest bilayer and its H are held.", "search": "Basin hopping with short anneals, on the learned potentials PET-MAD-XS and PET-MAD-S (1.6), which have no spin, tried 5,337 structures, with the added atoms on the surface, in its bonds and beneath it. From the lowest, 400 more were tried on another learned potential. The lowest structures on like materials were also tried here, first on a learned potential. The surface's own atoms could move, but none was added or lost. A structure didn't count if a molecule had come off, if two like added atoms had bonded, if one lay among the held atoms, or if it stood over 6 Å above the starting top. DFT calculated 20 of them and relaxed 13, with PET-MAD-S choosing the optimiser's steps. The lowest in this cell needn't be the real surface's form, nor one that it can reach.", "known_errors": "This kind's check against measurements passed for structures, and missed for energies and levels. In r²SCAN+rVV10, 25 bond lengths of adatoms on metals, Si and Ge were off by a mean 1.3% (0.03 Å), and the commonest site was right in all 30 layers, though for I on Ni(100) the lowest structure was a rebuilt one, and not the measured overlayer. It overbound H, O, Cl and I on metals by a mean 12% of the bond to the free atom (0.41 eV in 14 cases, against a mark of 8%), and by 28% in the four with a halogen. On those 14, rev-vdW-DF2 erred by 12% and RPBE by 5%. They take the lowest calculated coverage, which can be below the measured one. In r²SCAN+rVV10, eight changes of a work function, ionisation energy or electron affinity were off by a mean 38% (0.51 eV, against a mark of 25%), and 11 of 12 measured signs were right. The largest error was 87% (2.6 eV), for O on diamond, where the search found a rebuilt layer that the real surface needn't have. No binding energy was checked on a semiconductor. Against nine measured enthalpies of reactions among main-group gases, the bare electronic energies were off by a mean 2% (0.16 eV) in r²SCAN+rVV10, 8% in RPBE, 5% in rev-vdW-DF2 and 2% in HSE06. Against four of tungsten's fluorides, which also lack spin–orbit coupling, r²SCAN+rVV10 overbound by a mean 7% (0.9 eV). Removal energies haven't been checked against measurements, and aren't etch rates. They can jump by several eV between coverages, with how well the hole heals. Of about 1,600 whose remaining atoms another calculation also reached, a fifth were over 10% lower with the rest in its lowest known form. RPBE's removal energies can be far below the others'. In one test each on Si, TiN and HfO₂, relaxing the slabs in RPBE at its own volume raised them by 1, 5 and 19% (up to 0.65 eV), which closed under a fifth of that difference. A second search, twice as hard and from another seed, ended over 0.05 eV a cell above or below the first in 3 of 78 plain overlayers, and in 33 of 76 rebuilt layers. Those 33 differed by a median 3% of the mean reaction energy (0.04 eV), and four by over 10%. On the same structures and one k-point, VASP differed from our DFT code by a mean 0.7% in both 173 reaction energies (0.01 eV) and 100 removal energies (0.03 eV). Lower structures can still have been missed. A rebuilt layer's shift of levels depends on the structure that its search ended in, which all the methods share. In 76 such layers a second search moved it by a mean 22% (0.24 eV) in r²SCAN+rVV10, and by up to 2 eV, with a change of sign. It moved 78 plain overlayers' shifts by a mean 4%, and seven of those by 0.05 to 0.5 eV. ", "lowest_structure_in_r²SCAN+rVV10": "Back bonds broken in the cell: 18. Added atoms that lie beneath a neighbour: 0. Atoms other than H, N, O, S and halogens that lie over 1.2 Å from the starting places that they best match: 9 Ge (up to 5.3 Å; 6 lifted by over 1.5 Å, and at most 5.2). With so many moved, another matching of the atoms could give far fewer broken and new bonds. New bonds among the surface's own atoms: 14 Ge–Ge.", "reaction_energies_eV (negative is downhill)": [{"reaction": "1/2 Cl₂(g) → Cl(surface)", "mean_from_the_starting_surface": {"r²SCAN+rVV10": -1.09, "RPBE": -0.92, "rev-vdW-DF2": -1.04, "HSE06": -0.95}, "methods_on_its_sign": "they agree", "mean_from_6_to_8_in_the_cell": {"r²SCAN+rVV10": -1.3, "RPBE": -1.15, "rev-vdW-DF2": -1.25, "HSE06": -1.15}}, {"reaction": "Cl(g) → Cl(surface)", "mean_from_the_starting_surface": {"r²SCAN+rVV10": -2.4, "RPBE": -2.22, "rev-vdW-DF2": -2.46, "HSE06": -2.25}, "methods_on_its_sign": "they agree"}, {"reaction": "HCl(g) → Cl(surface) + 1/2 H₂(g)", "mean_from_the_starting_surface": {"r²SCAN+rVV10": -0.13, "RPBE": -0.02, "rev-vdW-DF2": -0.18, "HSE06": 0.03}, "methods_on_its_sign": "too near zero to tell"}], "taking_off_an_atom": {"about": "The energy to take one atom of the surface into the gas, alone or with ligands from within 5 Å. PET-MAD-S ranked up to 12 unlike atoms that have enough within that reach, mostly with only their own and the nearest others, and DFT relaxed what the easiest of those left behind. That had no further search, so each value is an upper bound on its reaction's energy in this cell. A lone atom was taken from a modified site. Bonds and moves are net changes, since a like atom can drop into the hole. Only these products were tried.", "from_this_surface": [{"leaves_as": "GeCl₃(g)", "its_unpaired_electrons_in_r²SCAN+rVV10": 1, "energy_eV": {"r²SCAN+rVV10": 2.27, "RPBE": 1.23, "rev-vdW-DF2": 2.02, "HSE06": 1.83}, "methods_on_the_sign": "they agree", "bonds_cut": {"Ge–Ge": 1}, "its_ligands": "It had 3 of its 3 ligands already.", "atoms_tried": 6, "largest_move_of_the_rest_Å": 1.83}, {"leaves_as": "GeCl₂(g)", "its_unpaired_electrons_in_r²SCAN+rVV10": 0, "energy_eV": {"r²SCAN+rVV10": 0.88, "RPBE": 0.11, "rev-vdW-DF2": 0.62, "HSE06": 0.46}, "methods_on_the_sign": "they agree", "bonds_cut": {"Ge–Ge": 1, "Ge–Cl": 1}, "net_bonds_gained_by_the_rest": {"Ge–Cl": 1}, "its_ligands": "It had 2 of its 2 ligands already.", "atoms_tried": 6, "largest_move_of_the_rest_Å": 1.77}, {"leaves_as": "GeCl₄(g)", "its_unpaired_electrons_in_r²SCAN+rVV10": 0, "energy_eV": {"r²SCAN+rVV10": 1.18, "RPBE": 0.02, "rev-vdW-DF2": 0.83, "HSE06": 0.56}, "methods_on_the_sign": "too near zero to tell", "bonds_cut": {"Ge–Cl": 1, "Ge–Ge": 1}, "its_ligands": "It had 3 of its 4 ligands, and took 1 from other atoms.", "atoms_tried": 6, "largest_move_of_the_rest_Å": 2.09}], "from_the_starting_surface": [{"leaves_as": "GeCl(g)", "its_unpaired_electrons_in_r²SCAN+rVV10": 1, "energy_eV": {"r²SCAN+rVV10": 4.72, "RPBE": 2.79, "rev-vdW-DF2": 3.57, "HSE06": 4.5}, "methods_on_the_sign": "they agree", "bonds_cut": {"Ge–Ge": 3}, "its_ligands": "It had 1 of its 1 ligand already.", "atoms_tried": 1, "largest_move_of_the_rest_Å": 0.38, "doubts": ["Some of these results are doubtful; see the notes after them."], "notes_on_the_results": {"doubts": ["It has little or no gap in r²SCAN+rVV10, and the mesh was chosen for a slab with one."]}}]}, "the_modified_layer": {"about": "All in r²SCAN+rVV10, as means over each group. For the surface's own atoms, two numbers are the values before and after the modification. Bonds are judged by distance. A back bond joins two of the starting surface's atoms, other than H and terminal groups, and counts as broken once it's 25% longer or another atom has gone into it. ICOHP (more negative for a stronger covalent bond, and not a bond energy) and the bond order ICOBI come from our DFT code's own, still provisional projection, and compare only between bonds of the same elements. Bader's charges are left out where their basins are in doubt. Löwdin's depend on the projection, and show only trends.", "added_atoms": [{"atoms": "8 Cl, bonded to 1 Ge", "height_over_those_Å": 1.61, "Bader_charge_e": -0.51, "Löwdin_charge_e": -0.19, "Cl–Ge": {"length_Å": 2.15, "range_Å": [2.13, 2.18], "ICOHP_eV": -6.5, "ICOBI": 0.9}}], "lowest_and_highest_added_atom_over_the_starting_top_Å": [-2.04, 4.36], "mean_distance_to_the_nearest_like_added_atom_Å": {"Cl": 3.63}, "the_surface's_atoms": [{"atoms": "4 Ge, bonded to 1 Cl of the added atoms", "rise_Å": -0.11, "Bader_charge_e": [-0.01, 0.52], "change_of_Löwdin_charge_e": 0.35, "back_bonds_an_atom": {"before": 4.0, "kept": 1.5, "broken": 2.5, "new": {"Ge": 1.5}}, "kept_back_bonds": {"to": "Ge", "length_Å": [2.444, 2.513], "ICOHP_eV": [-5.25, -4.78], "ICOBI": [0.878, 0.826]}}, {"atoms": "2 lifted Ge, bonded to 1 Cl of the added atoms", "rise_Å": 3.86, "Bader_charge_e": [0.52, 1.02], "change_of_Löwdin_charge_e": 0.22, "back_bonds_an_atom": {"before": 3.0, "kept": 0.0, "broken": 3.0, "new": {"Ge": 2.0}}}, {"atoms": "1 lifted Ge, bonded to 2 Cl of the added atoms", "rise_Å": 5.2, "Bader_charge_e": [0.52, 1.5], "change_of_Löwdin_charge_e": 0.48, "back_bonds_an_atom": {"before": 3.0, "kept": 0.0, "broken": 3.0, "new": {"Ge": 1.0}}}], "broken_back_bonds_in_the_cell": 18}, "levels_eV": {"about": "The edges are the highest filled and lowest empty levels on the mesh, from the vacuum over the top face. The whole slab's are often states of its untreated back, so the upper half's take only levels with a third or more of their weight above about the starting slab's middle, and can jump by 1 eV or more as a level crosses that share. They are a thin slab's, which may be surface states, and aren't the bulk's ionisation energy or electron affinity.", "edges": {"r²SCAN+rVV10": {"before": {"whole_slab": [-6.13, -5.42], "upper_half": [-6.13, -5.42]}, "after": {"whole_slab": [-6.33, -5.52], "upper_half": [-6.4, -5.52]}}, "HSE06": {"before": {"whole_slab": [-6.38, -5.29], "upper_half": [-6.38, -5.29]}, "after": {"whole_slab": [-6.56, -5.4], "upper_half": [-6.64, -5.4]}}}, "rise_of_the_vacuum_level_over_the_held_atoms'_potential": {"r²SCAN+rVV10": -0.05, "RPBE": -0.02, "rev-vdW-DF2": -0.02, "HSE06": -0.05}}, "other_structures": {"others_that_r²SCAN+rVV10_relaxed_to_within_0.01_to_0.2_eV_a_cell": 3}, "structure": {"about": "Relaxed in r²SCAN+rVV10, in Cartesian Å, and without its 45 deepest atoms.", "cell": [[12.0, 0.0, 0.0], [-6.0, 10.392, 0.0], [0.0, 0.0, 30.0]], "added": ["Cl -2.28 8.66 17.35", "Cl 6.11 0.73 17.19", "Cl 1.69 7.28 16.64", "Cl 5.52 6.17 16.36", "Cl 10.02 1.63 11.91", "Cl 1.93 1.61 11.87", "Cl 6.00 1.56 11.85", "Cl 2.06 9.38 10.95"], "others": ["Ge -0.98 9.71 16.04", "Ge 0.74 8.30 14.98", "Cl 5.75 9.16 14.66", "Cl 3.87 0.40 14.60", "Ge 5.48 7.05 14.41", "Cl 2.17 9.79 14.33", "Cl 0.23 4.69 14.21", "Cl -2.72 7.17 14.17", "Cl 7.74 4.11 13.79", "Cl 3.82 4.14 13.57", "Ge 0.93 6.50 13.28", "Ge 7.56 6.19 13.28", "Ge 3.47 6.25 13.17", "Cl -2.04 9.41 11.12", "Cl 6.01 9.36 11.07", "Ge 0.09 6.35 10.91", "Ge 7.95 6.27 10.84", "Ge 3.98 6.30 10.77", "Ge -1.99 7.48 10.15", "Ge 10.01 2.62 9.99", "Ge 5.99 7.47 9.99", "Ge 1.99 2.61 9.97", "Ge 6.00 2.59 9.96", "Ge 0.02 4.08 9.91", "Ge 2.02 7.48 9.89", "Ge 7.99 4.03 9.87", "Ge 4.00 4.03 9.86"]}, "run_times": ["r²SCAN+rVV10 relaxation of the starting surface in our DFT code, with other functionals' single points (72 atoms): 1,646 s on 16 vCPUs (AMD EPYC 9755).", "r²SCAN+rVV10 relaxations of a gas in our DFT code, with other functionals' single points, 8 runs (1 to 5 atoms): 29 to 517 s each on 8 vCPUs (AMD EPYC).", "relaxations with the treatment undone, on the learned potential PET-MAD-S (1.6): 30 s on 16 vCPUs (Intel Xeon 6975P-C).", "r²SCAN+rVV10 relaxations of the surfaces that products leave behind, in our DFT code, with other functionals' single points, 2 runs (70 to 76 atoms): 3,353 to 7,485 s each on 16 vCPUs (AMD EPYC, AMD EPYC 9755).", "HSE06 single points in our DFT code, from r²SCAN+rVV10's states, 2 runs (70 to 80 atoms): 119 to 168 s each on one H100.", "basin hopping on the learned potentials PET-MAD-XS and PET-MAD-S (1.6), 2 runs (80 atoms): 745 to 985 s each on 16 vCPUs (AMD EPYC, Intel Xeon).", "random changes to structures, with no calculation, 2 runs: 5 to 7 s each on 4 vCPUs (AMD EPYC, Intel Xeon).", "relaxations with a learned potential, and not DFT, 4 runs (80 atoms): 1 to 8 s each on one shared H100.", "r²SCAN+rVV10 relaxations of a coverage's candidates in our DFT code, with other functionals' single points (80 atoms): 5,026 s on 16 vCPUs (AMD EPYC 9755).", "a look for atoms to remove, on the learned potential PET-MAD-S (1.6): 43 s on 16 vCPUs (AMD EPYC)."]}